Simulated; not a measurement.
{"material": "amorphous Hf₇₁Ti₁₄Al₉Zr₆ oxide", "nominal_atomic_percent": {"Al": 3.05, "Hf": 24.03, "O": 66.16, "Ti": 4.74, "Zr": 2.03}, "how_its_cells_were_made": "The learned potential PET-MAD-S 1.6 cooled 6 melts of about 100 atoms (starting temperature 4000 to 4400 K) at 88 to 98 K/ps, with its pressure corrected to DFT's, to 45% of their starting temperature, and then to 300 K in a few ps. VASP, in r²SCAN+rVV10 without spin, then relaxed each glass's atoms and volume at 0 K. Springs kept the hot anions from pairing. So fast a quench leaves more disorder than a real glass has, and the composition may really crystallise or unmix.", "cell": "Number 3 of 6. One cell's values scatter about the glass's.", "atoms_in_the_cell": {"Al": 4, "Hf": 24, "O": 68, "Ti": 5, "Zr": 2}, "structure": {"method": "A learned potential's quench, last relaxed in r²SCAN+rVV10 by our DFT code.", "cubic_cell_side_angstrom": 10.714, "positions_angstrom": {"Al": [[0.95, 0.52, 10.2], [1.2, 3.45, 10.15], [10.13, 9.15, 7.9], [1.77, 0.08, 7.7]], "Hf": [[7.56, 1.26, 3.09], [3.96, 2.38, 9.34], [3.86, 8.15, 6.5], [8.27, 9.35, 5.31], [1.3, 6.24, 8.76], [2.78, 7.0, 0.75], [3.71, 1.49, 1.5], [3.71, 9.54, 9.5], [1.24, 9.76, 2.09], [2.78, 1.23, 4.5], [10.42, 1.02, 5.06], [5.19, 3.52, 4.57], [1.39, 3.94, 2.83], [7.06, 8.8, 8.47], [7.29, 6.27, 6.26], [6.23, 7.18, 0.63], [6.57, 0.65, 0.26], [8.64, 3.49, 6.08], [0.28, 6.6, 5.71], [1.6, 3.35, 6.55], [4.78, 5.99, 8.86], [8.81, 2.44, 9.9], [9.89, 5.56, 0.51], [2.87, 6.61, 3.74]], "O": [[2.54, 0.71, 9.15], [4.55, 7.83, 4.43], [6.6, 5.07, 4.79], [4.85, 4.0, 8.38], [3.33, 10.57, 2.9], [8.39, 0.5, 10.0], [2.74, 2.87, 0.16], [7.2, 4.63, 7.37], [2.34, 5.45, 2.07], [7.95, 10.56, 1.73], [3.14, 6.83, 7.92], [9.88, 10.12, 6.38], [7.73, 2.25, 1.15], [10.39, 2.64, 6.48], [4.9, 1.46, 7.58], [1.71, 1.05, 6.29], [2.04, 7.98, 2.55], [8.41, 7.24, 0.86], [1.29, 5.31, 4.38], [9.9, 5.83, 2.58], [8.36, 2.62, 7.96], [5.62, 0.58, 2.11], [6.31, 3.12, 2.96], [1.04, 2.54, 4.35], [2.64, 9.32, 7.72], [4.55, 0.46, 10.4], [5.67, 5.26, 0.01], [8.29, 4.34, 0.05], [5.14, 2.75, 0.62], [4.85, 1.44, 4.55], [0.08, 4.71, 9.48], [1.06, 0.04, 3.89], [5.4, 6.76, 6.85], [0.34, 3.91, 1.14], [5.08, 9.13, 8.06], [0.38, 10.41, 8.64], [6.49, 2.15, 9.47], [3.34, 3.16, 5.59], [0.23, 7.6, 7.56], [0.64, 6.92, 10.64], [6.67, 10.46, 4.42], [1.88, 0.75, 1.07], [1.08, 5.2, 7.02], [10.03, 8.65, 2.24], [4.44, 6.86, 2.0], [4.42, 7.65, 10.26], [9.06, 10.7, 4.01], [8.84, 2.39, 4.38], [4.2, 10.1, 5.57], [6.68, 9.28, 10.49], [7.08, 10.29, 6.83], [2.41, 9.01, 0.23], [4.36, 5.26, 3.98], [0.08, 2.06, 9.97], [10.69, 10.2, 0.52], [9.25, 5.39, 5.85], [8.18, 7.98, 6.91], [2.18, 3.17, 8.45], [2.16, 7.51, 5.46], [7.39, 7.48, 4.41], [6.6, 2.52, 5.97], [2.85, 5.57, 9.98], [6.8, 5.68, 2.16], [8.99, 8.81, 9.18], [6.63, 6.98, 9.16], [6.25, 8.35, 2.39], [9.83, 7.87, 4.64], [3.12, 2.71, 2.97]], "Ti": [[5.59, 0.55, 6.15], [6.55, 3.93, 1.12], [5.85, 6.49, 3.49], [9.05, 7.32, 2.98], [6.41, 2.97, 7.85]], "Zr": [[5.1, 9.66, 3.44], [8.93, 9.32, 0.48]]}}, "density": {"method": "The volume that VASP's r²SCAN+rVV10 gave after the learned potential's quench.", "known_error": "It was 4% from the measured density (root mean square) in 45 oxide glasses and dense films.", "g_per_cm3": 7.97}, "thermal_conductivity": {"method": "Calculated by the harmonic theory of Allen and Feldman, in r²SCAN+rVV10 without spin, by our plane-wave PAW DFT code. That relaxed the cell's atoms again at its volume, to 0.003 eV/Å, and found its force constants by perturbation theory, at 500 eV and Γ. They were interpolated to 4×4×4 wavevectors, with the long-ranged forces of the Born charges. A mode's diffusivity sums its couplings to the others by the heat flux, and we gave that sum's delta function a Gaussian's standard deviation of 1.2 meV, which is four spacings of the lower half of the modes. The modes have Bose–Einstein statistics, and the structure is frozen at every temperature. Anharmonicity, the long free paths of sound waves, any electrons' heat and a film's interfaces are left out.", "known_error": "It usually reads low, and it failed its check on films. For about 55 bulk oxide glasses at room temperature, it gave a median 0.8 of the measured value, and 0.65 to 1.1 for eight in ten. About a quarter of those were measured as diffusivities, which we multiplied by our own heat capacities. For 19 oxide and nitride films the median was 0.8 too, but that range was 0.5 to 1.6, and it predicted the changes between one laboratory's films no better than assuming none. In–Zn and In–Ga–Zn oxides read 0.45 to 0.75, and no oxide of Hf or Zr could be checked. Other temperatures are nearly unchecked, and the cold values can be much lower still, as Si₃N₄'s was at 100 K.", "at_300_k_w_per_m_k": 0.882, "along_x_y_and_z_at_300_k_w_per_m_k": [0.868, 0.864, 0.912], "by_temperature_w_per_m_k": {"100 K": 0.39, "150 K": 0.566, "200 K": 0.704, "250 K": 0.807, "300 K": 0.882, "400 K": 0.977, "500 K": 1.03, "600 K": 1.06}}, "dielectric_response": {"method": "Perturbation theory in r²SCAN+rVV10 by our DFT code, on a shifted 2×2×2 mesh, with the ions' part from the harmonic modes at Γ. One soft mode can dominate that part in a cell.", "known_error": "These weren't themselves checked against measurements. In 356 oxide cells both constants were a median 2% above those of a method in VASP, whose static constant erred by about 25% against measured oxides. That one was 1.6 to 1.8 times too high for five of nine films with much La or Zr, and only 0.4 to 0.6 of the four highest measured constants, those of Nb₂O₅, SrTa₂O₆, LaLuO₃ and a bismuth borate.", "electronic_dielectric_constant": 4.44, "static_dielectric_constant": 18.8, "mean_born_charges_e": {"Al": 3.2, "Hf": 4.99, "O": -2.44, "Ti": 4.64, "Zr": 5.08}}, "run_times": ["r²SCAN+rVV10 relaxation, perturbation theory with a field and Allen–Feldman sums in our DFT code (103 atoms): 694 s on 16 vCPUs (AMD EPYC)."]}